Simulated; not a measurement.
{"formula": "KBiP2Se6", "space_group": "P2_1", "property": "Raman spectrum", "method": {"name": "harmonic modes at Γ, from force constants by displacements in r²SCAN+rVV10, and Born charges and Raman tensors by perturbation theory in r²SCAN, with Placzek's formula for a powder's areas at 532 nm and 300 K, off resonance", "program": "The DFT code, with our own scripts for the modes, their symmetries and their areas", "known_error": "In our tests on 40 insulators, half of 110 measured Raman lines were met within 1.4%, and nine in ten within 7%; the line of largest area was the one that is measured strongest in 8 of 10 crystals (whose spectra we took from memory), and no efficiency was set against a measured one."}, "notes": ["Strongest means of largest area. Widths aren't calculated, and a narrow line may stand taller.", "Only a few kinds of bond are examined in naming a mode's motion, so it may also stretch others.", "The vibrations are calculated without spin–orbit coupling, which can shift them with such heavy atoms.", "Stability away from Γ wasn't calculated.", "The remaining notes are on the crystal's structure and ground state.", "Without spin–orbit coupling, the gap in r²SCAN+rVV10 of a compound of Pb, Bi or Po can be far wider than the real one, as it is in PbTe and Bi₂Te₃.", "With spin–orbit coupling a gap in r²SCAN+rVV10 is usually too narrow, so it needn't be nearer the real one than the gap without."], "caution": "Some of these results are doubtful; see the notes after them.", "structure": {"cell": {"a": 6.931, "b": 7.632, "c": 10.211, "beta": 91.35}, "sites": [["K", "2a", 0.1958, 0, 0.4968], ["Bi", "2a", 0.2898, 0.763, 0.9788], ["P", "2a", 0.1898, 0.2887, 0.8215], ["P", "2a", 0.3017, 0.5095, 0.6975], ["Se", "2a", 0.0777, 0.6939, 0.2652], ["Se", "2a", 0.0853, 0.7149, 0.7261], ["Se", "2a", 0.1463, 0.41, 0.0177], ["Se", "2a", 0.3353, 0.4206, 0.5021], ["Se", "2a", 0.4268, 0.0945, 0.8228], ["Se", "2a", 0.4373, 0.1003, 0.1904]], "relaxed_in": "r²SCAN+rVV10", "starting_structure": "a measured one from the Crystallography Open Database"}, "values": {"lines_allowed_by_symmetry": 57, "strongest_line_cm-1": 219, "strongest_line_percent_of_area": 20, "strongest_line_efficiency_1e-9_per_cm_per_sr": 4800, "total_efficiency_1e-9_per_cm_per_sr": 24000, "lines": [{"frequency_cm-1": 25, "symmetry": "A", "area_percent_of_strongest": null, "kinetic_energy_and_motion": "Bi 84%; stretches Bi–Se"}, {"frequency_cm-1": 38, "symmetry": "B", "area_percent_of_strongest": null, "kinetic_energy_and_motion": "Bi 48%, Se 43%"}, {"frequency_cm-1": 43, "symmetry": "A", "area_percent_of_strongest": null, "kinetic_energy_and_motion": "Bi 62%, Se 34%"}, {"frequency_cm-1": 48, "symmetry": "B", "area_percent_of_strongest": null, "kinetic_energy_and_motion": "Se 58%, Bi 27%"}, {"frequency_cm-1": 48, "symmetry": "A", "area_percent_of_strongest": null, "kinetic_energy_and_motion": "Se 65%, Bi 21%"}, {"frequency_cm-1": 59, "symmetry": "A", "area_percent_of_strongest": 29, "kinetic_energy_and_motion": "Se 54%, Bi 35%"}, {"frequency_cm-1": 60, "symmetry": "B", "area_percent_of_strongest": 12, "kinetic_energy_and_motion": "Se 76%"}, {"frequency_cm-1": 60, "symmetry": "A", "area_percent_of_strongest": 29, "kinetic_energy_and_motion": "Se 63%, K 24%"}, {"frequency_cm-1": 65, "symmetry": "B", "area_percent_of_strongest": 12, "kinetic_energy_and_motion": "Se 64%, Bi 30%"}, {"frequency_cm-1": 65, "symmetry": "A", "area_percent_of_strongest": 27, "kinetic_energy_and_motion": "Se 84%"}, {"frequency_cm-1": 72, "symmetry": "B", "area_percent_of_strongest": 3, "kinetic_energy_and_motion": "Se 58%, Bi 39%"}, {"frequency_cm-1": 74, "symmetry": "A", "area_percent_of_strongest": 13, "kinetic_energy_and_motion": "Se 73%, Bi 21%; turns P₂Se₆ groups"}, {"frequency_cm-1": 74, "symmetry": "B", "area_percent_of_strongest": 8, "kinetic_energy_and_motion": "Se 83%; bends P₂Se₆ groups"}, {"frequency_cm-1": 81, "symmetry": "A", "area_percent_of_strongest": 9, "kinetic_energy_and_motion": "Se 89%"}, {"frequency_cm-1": 84, "symmetry": "B", "area_percent_of_strongest": 5, "kinetic_energy_and_motion": "Se 68%, K 21%; bends P₂Se₆ groups"}, {"frequency_cm-1": 87, "symmetry": "B", "area_percent_of_strongest": 10, "kinetic_energy_and_motion": "Se 88%; turns P₂Se₆ groups"}, {"frequency_cm-1": 93, "symmetry": "A", "area_percent_of_strongest": 4, "kinetic_energy_and_motion": "Se 75%, K 20%; bends P₂Se₆ groups"}, {"frequency_cm-1": 95, "symmetry": "B", "area_percent_of_strongest": 5, "kinetic_energy_and_motion": "Se 44%, Bi 35%, K 16%"}, {"frequency_cm-1": 96, "symmetry": "A", "area_percent_of_strongest": 17, "kinetic_energy_and_motion": "Se 86%"}, {"frequency_cm-1": 102, "symmetry": "A", "area_percent_of_strongest": 17, "kinetic_energy_and_motion": "Se 88%; bends P₂Se₆ groups"}, {"frequency_cm-1": 104, "symmetry": "B", "area_percent_of_strongest": 8, "kinetic_energy_and_motion": "Se 48%, K 45%"}, {"frequency_cm-1": 104, "symmetry": "A", "area_percent_of_strongest": 20, "kinetic_energy_and_motion": "Se 50%, K 32%"}, {"frequency_cm-1": 108, "symmetry": "B", "area_percent_of_strongest": 3, "kinetic_energy_and_motion": "Se 82%; bends P₂Se₆ groups"}, {"frequency_cm-1": 110, "symmetry": "A", "area_percent_of_strongest": 8, "kinetic_energy_and_motion": "Se 54%, K 38%"}, {"frequency_cm-1": 113, "symmetry": "B", "area_percent_of_strongest": 2, "kinetic_energy_and_motion": "K 59%, Se 36%"}, {"frequency_cm-1": 116, "symmetry": "A", "area_percent_of_strongest": 5, "kinetic_energy_and_motion": "Se 60%, K 37%; bends P₂Se₆ groups"}, {"frequency_cm-1": 116, "symmetry": "B", "area_percent_of_strongest": 4, "kinetic_energy_and_motion": "Se 66%, K 27%"}, {"frequency_cm-1": 117, "symmetry": "A", "area_percent_of_strongest": 7, "kinetic_energy_and_motion": "Se 57%, K 40%; bends P₂Se₆ groups"}, {"frequency_cm-1": 126, "symmetry": "B", "area_percent_of_strongest": 11, "kinetic_energy_and_motion": "Se 69%, K 28%; bends P₂Se₆ groups"}, {"frequency_cm-1": 131, "symmetry": "A", "area_percent_of_strongest": 8, "kinetic_energy_and_motion": "Se 60%, K 37%; bends P₂Se₆ groups"}, {"frequency_cm-1": 136, "symmetry": "B", "area_percent_of_strongest": 4, "kinetic_energy_and_motion": "Se 78%, K 16%; bends P₂Se₆ groups"}, {"frequency_cm-1": 141, "symmetry": "A", "area_percent_of_strongest": 16, "kinetic_energy_and_motion": "Se 91%; bends P₂Se₆ groups"}, {"frequency_cm-1": 141, "symmetry": "B", "area_percent_of_strongest": 7, "kinetic_energy_and_motion": "Se 74%, K 19%; bends P₂Se₆ groups"}, {"frequency_cm-1": 143, "symmetry": "A", "area_percent_of_strongest": 21, "kinetic_energy_and_motion": "Se 92%; bends P₂Se₆ groups"}, {"frequency_cm-1": 146, "symmetry": "A", "area_percent_of_strongest": 9, "kinetic_energy_and_motion": "Se 92%; bends P₂Se₆ groups"}, {"frequency_cm-1": 146, "symmetry": "B", "area_percent_of_strongest": 5, "kinetic_energy_and_motion": "Se 90%; bends P₂Se₆ groups"}, {"frequency_cm-1": 151, "symmetry": "B", "area_percent_of_strongest": 5, "kinetic_energy_and_motion": "Se 90%; bends P₂Se₆ groups"}, {"frequency_cm-1": 152, "symmetry": "A", "area_percent_of_strongest": 17, "kinetic_energy_and_motion": "Se 86%; bends P₂Se₆ groups"}, {"frequency_cm-1": 155, "symmetry": "B", "area_percent_of_strongest": 4, "kinetic_energy_and_motion": "Se 89%; bends P₂Se₆ groups"}, {"frequency_cm-1": 169, "symmetry": "A", "area_percent_of_strongest": 14, "kinetic_energy_and_motion": "Se 91%; bends P₂Se₆ groups"}, {"frequency_cm-1": 170, "symmetry": "B", "area_percent_of_strongest": 3, "kinetic_energy_and_motion": "Se 87%; bends P₂Se₆ groups"}, {"frequency_cm-1": 178, "symmetry": "B", "area_percent_of_strongest": 3, "kinetic_energy_and_motion": "Se 77%, P 21%; bends P₂Se₆ groups"}, {"frequency_cm-1": 180, "symmetry": "A", "area_percent_of_strongest": 2, "kinetic_energy_and_motion": "Se 78%, P 19%; bends P₂Se₆ groups"}, {"frequency_cm-1": 218, "symmetry": "B", "area_percent_of_strongest": 2, "kinetic_energy_and_motion": "Se 96%"}, {"frequency_cm-1": 219, "symmetry": "A", "area_percent_of_strongest": 100, "kinetic_energy_and_motion": "Se 96%"}, {"frequency_cm-1": 293, "symmetry": "B", "area_percent_of_strongest": 2, "kinetic_energy_and_motion": "P 57%, Se 43%; stretches P–Se symmetrically"}, {"frequency_cm-1": 293, "symmetry": "A", "area_percent_of_strongest": 2, "kinetic_energy_and_motion": "P 59%, Se 41%; stretches P–Se symmetrically"}, {"frequency_cm-1": 412, "symmetry": "A", "area_percent_of_strongest": 2, "kinetic_energy_and_motion": "P 84%, Se 16%; stretches P–Se antisymmetrically"}, {"frequency_cm-1": 417, "symmetry": "B", "area_percent_of_strongest": "<1", "kinetic_energy_and_motion": "P 84%, Se 15%; stretches P–Se antisymmetrically"}, {"frequency_cm-1": 428, "symmetry": "B", "area_percent_of_strongest": "<1", "kinetic_energy_and_motion": "P 82%, Se 18%; stretches P–Se antisymmetrically"}, {"frequency_cm-1": 428, "symmetry": "A", "area_percent_of_strongest": "<1", "kinetic_energy_and_motion": "P 82%, Se 18%; stretches P–Se antisymmetrically"}, {"frequency_cm-1": 442, "symmetry": "B", "area_percent_of_strongest": "<1", "kinetic_energy_and_motion": "P 89%; stretches P–Se antisymmetrically"}, {"frequency_cm-1": 444, "symmetry": "A", "area_percent_of_strongest": "<1", "kinetic_energy_and_motion": "P 89%; stretches P–Se antisymmetrically"}, {"frequency_cm-1": 467, "symmetry": "A", "area_percent_of_strongest": 4, "kinetic_energy_and_motion": "P 88%; stretches P–Se antisymmetrically"}, {"frequency_cm-1": 469, "symmetry": "B", "area_percent_of_strongest": 2, "kinetic_energy_and_motion": "P 88%; stretches P–Se antisymmetrically"}, {"frequency_cm-1": 511, "symmetry": "B", "area_percent_of_strongest": 1, "kinetic_energy_and_motion": "P 84%, Se 15%; stretches P–Se antisymmetrically"}, {"frequency_cm-1": 513, "symmetry": "A", "area_percent_of_strongest": 4, "kinetic_energy_and_motion": "P 84%, Se 16%; stretches P–Se antisymmetrically"}], "optical_modes_by_where_symmetry_allows_them": {"Raman and infrared": "29A + 28B"}, "mean_electronic_permittivity": 7.42}, "ground_state": {"method": "r²SCAN+rVV10", "program": "dft", "energy_above_hull_meV_per_atom": 0, "magnetic_order": "none"}, "notes_on_the_results": {"notes": ["Its lines under 50 cm⁻¹ aren't counted among the strongest, in the shares or in the efficiencies. They lie close to the laser's own line, and their areas go nearly as the inverse square of an unsure frequency. As calculated, and in percent of the strongest line above 50 cm⁻¹, those areas are 116 at 25, 29 at 38, 37 at 43, 6 at 48 and 32 at 48 cm⁻¹.", "In the vibration at 219 cm⁻¹, with the largest move of an atom taken as 0.1 Å, the first-order changes of length include +0.06 to +0.10 Å for P–Se (2.13 to 2.23 Å long, and changing most at 2.23), +0.09 Å for P–P (2.26 Å long), −0.03 to +0.02 Å for Bi–Se (2.87 to 3.35 Å long, and changing most at 3.15) and −0.04 to +0.02 Å for K–Se (3.30 to 3.73 Å long, and changing most at 3.35).", "For the three strongest lines above 50 cm⁻¹, the sites with at least 15% of the kinetic energy are: Se6 (18%), Se2 (18%), Se3 (16%) and Se5 (15%) in the A line at 219 cm⁻¹; Bi (35%) and Se4 (25%) in the A line at 59 cm⁻¹; Se1 (39%) and K (24%) in the A line at 60 cm⁻¹. An element's sites are numbered in the structure's order.", "With a least direct gap of only 2.15 eV in r²SCAN+rVV10, the Raman strengths are rough, and in our test a gap of 1.2 eV gave ZnO the wrong strongest line. They grow fast as a gap narrows, so any error in the gap shows in them, and a laser of 2.33 eV that is near the real gap, or above it, gives other strengths, by resonance.", "Polar modes are given at their transverse frequencies, with only the Raman area that is scattered within about 15 cm⁻¹ of those. Their longitudinal and oblique waves scatter at other frequencies, up to 524 cm⁻¹, and are left out of the lines, the total and the shares."]}, "run_times": {"this_property": ["r²SCAN+rVV10 finite-difference Γ-point phonons with their ground state (20 atoms, 36 k-points): 16 min on 16 vCPUs (Intel Xeon).", "r²SCAN DFPT permittivity and Born charges with their ground state (20 atoms, 36 k-points, further k-points of its own for the field's response): 69 s on 16 vCPUs (Intel Xeon).", "r²SCAN DFPT Raman tensors and χ⁽²⁾ with their ground state (20 atoms, 36 k-points, 60-point k-mesh for the density and further k-points of its own for the field's response): 27 min on 16 vCPUs (Intel Xeon).", "Together these used 12 vCPU-hours."]}}